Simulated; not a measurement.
{"property": "migration barrier, by several methods", "host": "MoS2", "host_structure": "bulk 2H", "defect": "interstitial Cu", "charge": 1, "unpaired_electrons": 0, "definition": "The highest point of the lowest path that was found on which the guest can travel without end in at least one direction, counted from the defect's lowest form (a form is a relaxed local minimum), at a fixed charge and spin. As for diffusion in equilibrium, the path needn't pass through that form, though a guest that starts there has to get out of it first. The guest may take a host atom's site while that atom stays beside it (within 3.3 Å for the lowest form, unless the path has a lower one, and about 4.7 Å on the way, or 0.3 Å more in the larger cell). It leaves out the energy to form the defect, and any trapping at others. That path is r²SCAN's, for travel within the (0 0 1) plane. A rough first look in r²SCAN tried the charges +2, +1 and 0, and set aside +2 and 0, for which it had no lowest form that held its carriers. This one was taken as the only one left. It needn't be the stable one at a given Fermi level.", "in_every_method": "The structures are r²SCAN's, in fixed supercells on the host's measured lattice (Physical Review B 65, 092105, 2002), and the other methods' values are at those. A method shares the doubts of those that it builds on. There is no zero-point, thermal or spin–orbit term, and the two functionals have no added dispersion term. The values are for supercells with no spin polarisation, and a state with opposite moments on two parts of the defect can be lower. A charged cell has a uniform background, and no correction, which would nearly cancel in a barrier.", "check_against_measurements": "Only the two functionals were set against measurements of anything like this defect. The search can miss a lower form or path, which no later method would mend, and a measured barrier can include trapping or be along a harder direction.", "methods": [{"method": "r²SCAN", "program": "dft", "how": "Plane-wave PAW DFT, on the host's measured lattice (Physical Review B 65, 092105, 2002), with the supercell fixed and all atoms free, but for one far atom in each layer, whose two coordinates along the layer were fixed to keep the layers in register. Forms were relaxed from many starts and joined by climbing-image elastic bands, in r²SCAN at 420 eV, in 72 sites with one mean-value k-point. The search then went on from its low forms and hops in 192 sites with one mean-value k-point. In all it took 79 relaxations and 36 bands in r²SCAN. r²SCAN's barrier is from single points on the deciding structures, at 520 eV with 2×2×2 k-points. Those runs were made earlier, and aren't among the times below.", "known_error": "It missed 10 loosely measured barriers of interstitials, most in nitrides, by 0.43 eV on average (at worst 1.15 too low).", "barrier_eV": 0.46}, {"method": "HSE06", "program": "dft", "how": "r²SCAN's value, plus the change from r²SCAN to HSE06 in self-consistent single points, in 72 sites at 520 eV with one mean-value k-point.", "known_error": "With its own structures it did about as well as r²SCAN on those.", "barrier_eV": 0.38}, {"method": "RPA+ on r²SCAN's orbitals", "program": "dft", "how": "r²SCAN's value, plus the change from r²SCAN to exact exchange with random-phase correlation and a local short-range correction, evaluated once on r²SCAN's orbitals. That is for the whole cell of 72 sites at 500 eV, without the cores' correlation, at the one k-point (½, ½, 0).", "known_error": "It wasn't checked on this sort of defect, and was no nearer than r²SCAN to other guests' measured barriers. Another k-point moved its change by up to 0.24 eV in a test with a small gap, and by 0.03 or less in four others.", "barrier_eV": 0.36, "each_run_with_its_scf": ["26.8 minutes on 32 vCPUs, with 23 GiB", "26.7 minutes on 32 vCPUs, with 23 GiB"]}, {"method": "RPA+ on HSE06's orbitals", "program": "dft", "how": "HSE06's value, plus the change from HSE06 to exact exchange with random-phase correlation and a local short-range correction, evaluated once on HSE06's orbitals. That is for the whole cell of 72 sites at 500 eV, without the cores' correlation, at the one k-point (½, ½, 0).", "known_error": "It wasn't checked on this sort of defect, and was no nearer than r²SCAN to other guests' measured barriers. Other k-points moved its change by up to 0.05 eV in five hops in Si and Ge.", "doubts": ["Some of these results are doubtful; see the notes after them."], "barrier_eV": 0.35, "each_run_with_its_scf": ["29.9 minutes on 32 vCPUs, with 29 GiB", "32.3 minutes on 32 vCPUs, with 29 GiB"], "notes_on_the_results": {"doubts": ["The program warned of gap_may_close, as given below."]}}, {"method": "CCSD(T) embedded in RPA+", "program": "dft", "how": "The value in RPA+ on HSE06's orbitals, plus the change when coupled cluster with singles, doubles and perturbative triples replaces it for 64 electrons on and around 1 Cu, 4 S and 1 Mo, in the same cell and at the same k-point. It keeps about 8 to 11 virtual natural orbitals for each occupied one, with an MP2 correction for more. The rest of the crystal stays in RPA+.", "known_error": "It wasn't checked on this sort of defect, and was no nearer than r²SCAN to other guests' measured barriers. A larger region or more virtual orbitals moved it by up to 0.03 eV in five simple closed-shell hops.", "doubts": ["Some of these results are doubtful; see the notes after them."], "barrier_eV": 0.51, "each_run_with_its_scf_and_rpa": ["82.5 minutes on 32 vCPUs, with 42 GiB", "91.2 minutes on 32 vCPUs, with 42 GiB"], "notes_on_the_results": {"doubts": ["The program warned of embedding_orbital_count_uncertain and gap_may_close, as given below."]}}], "warnings_in_those_runs": {"gap_may_close": "In an SCF for embedding: The band gap may be spurious or overestimated because this calculation uses exact exchange with too few k-points.", "correlation_precision": "With these settings, the correlated method runs partly below double precision.", "embedding_orbital_count_uncertain": "The ccsd_t region doesn't have a well-defined number of occupied orbitals, so its energy can jump between runs."}, "structures": {"about": "r²SCAN's places in the smaller cell, in Å, of the atoms near the change, at the minimum and then at the saddle, where like atoms are paired by nearness. The saddle needn't lie beside the minimum, so the arrows needn't show a single hop, and an atom's periodic image may be nearer to the guest than the place that is shown. A star marks CCSD(T)'s region.", "unit_cell_ang": [[3.169, 0.0, 0.0], [-1.585, 2.744, 0.0], [0.0, 0.0, 12.324]], "supercell_ang": [[9.507, 5.489, 0.0], [0.0, -10.978, 0.0], [0.0, 0.0, -12.324]], "atoms": ["Cu* 0.00 0.00 0.00 → -0.90 0.52 -0.28", "S* 0.01 0.00 -2.11 → 0.02 -0.01 -2.12", "S* -1.66 -0.96 1.13 → -1.65 -0.94 1.16", "S* 0.00 1.92 1.12 → -0.01 1.91 1.16", "S* 1.66 -0.96 1.13 → 1.57 -0.91 1.12", "Mo* 0.00 0.00 2.67 → -0.01 0.01 2.69", "S -3.16 -0.01 -1.99 → -3.14 0.00 -2.02", "S -1.57 2.74 -2.00 → -1.57 2.72 -2.02", "S -3.18 1.83 1.13 → -3.17 1.83 1.14"]}, "run_times": ["r²SCAN single point, in the DFT code, 2 runs (73 atoms): 11 to 12 s each on 16 vCPUs (AMD EPYC).", "HSE06 single point, in the DFT code, 2 runs (73 atoms): 61 to 65 s each on 16 vCPUs (AMD EPYC).", "RPA+ single point on r²SCAN's orbitals, in the DFT code, 2 runs (73 atoms): 1,604 to 1,609 s each on 32 vCPUs (AMD EPYC).", "RPA+ single point on HSE06's orbitals, in the DFT code, 2 runs (73 atoms): 1,798 to 1,938 s each on 32 vCPUs (AMD EPYC).", "CCSD(T) within RPA+ single point on HSE06's orbitals, in the DFT code, 2 runs (73 atoms): 4,951 to 5,476 s each on 32 vCPUs (AMD EPYC)."]}